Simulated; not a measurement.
{"formula": "CaPt5Sn2", "space_group": "Immm", "property": "relaxed structure and formation energy", "method": {"name": "r²SCAN", "program": "our DFT code", "known_error": "On alloys and other crystals with few anions or none in our tests, it missed measured formation enthalpies by 0.05 eV per atom and volumes by 1.5% on average. Its competing phases and elements may have used any of our builds. Put on one zero, their energies agreed within 0.13 meV per atom in nine of ten, but about one magnetic run in fifty ended in another state."}, "notes": ["The values with spin–orbit coupling rest on a further run, with no atom moved. All the others leave it out. In our tests on six compounds, our DFT code and VASP differed by 0.01 eV per atom on average in the coupling's effect on the formation energy.", "The hull is built from a list of measured and predicted phases of these elements, in the same method. Most of those were relaxed by a learned potential and then loosely by DFT, which in a few left the potential's cell as it was.", "In our tests the cohesive energies of 22 transition metals missed by 0.4 eV per atom on average, and a compound carries its elements' errors in proportion.", "The states at the Fermi level are averaged over about 0.1 eV.", "A label such as Pt1 counts that element's sites, in the structure's order.", "The formation energy is relative to fcc Ca, fcc Pt and grey Sn.", "Our list of phases has no other structure of this formula, so none was compared.", "r²SCAN puts grey tin, the reference for Sn, about 0.1 eV per atom too far below white tin, the metal (against the real difference in Mehl et al., arXiv:2010.07168). So a metal's formation energy can be about 0.1 eV too high for each Sn atom, as our fit to measured intermetallics also finds, with a wide scatter. That changes its energy above the hull only where elemental Sn is a competing phase."], "structure": {"cell": {"a": 3.919, "b": 7.394, "c": 10.657}, "sites": [["Ca", "2a", 0, 0, 0], ["Pt", "2d", 0.5, 0, 0.5], ["Pt", "8l", 0, 0.1964, 0.3688], ["Sn", "4j", 0.5, 0, 0.2493]], "relaxed_in": "r²SCAN", "before_relaxation": {"source": "a guess, made by putting other elements into a known structure and scaling its cell", "space_group": "Immm", "cell": {"a": 4.081, "b": 7.53, "c": 10.341}, "sites": [["Ca", "2a", 0, 0, 0], ["Pt", "2d", 0.5, 0, 0.5], ["Pt", "8l", 0, 0.1989, 0.356], ["Sn", "4j", 0.5, 0, 0.2494]]}}, "values": {"formation_energy_eV_per_atom": -0.555, "energy_above_hull_meV_per_atom": 161, "cohesive_energy_eV_per_atom": 5.18, "band_gap_eV": 0.0, "states_at_fermi_level_per_eV_per_atom": 0.35, "unenhanced_sommerfeld_coefficient_mJ_per_K2_per_mol_of_atoms": 0.83, "density_g_per_cm3": 13.47, "volume_Å3_per_atom": 19.3, "magnetic_order": "none", "formation_energy_with_spin_orbit_eV_per_atom": -0.514, "band_gap_with_spin_orbit_eV": 0.0, "states_at_fermi_level_with_spin_orbit_per_eV_per_atom": 0.4, "dimensions_of_bonding": 3, "is_polar": false, "nearest_neighbours_Å": {"Pt–Sn": 2.57, "Ca–Pt": 3.29}, "neighbours": {"Ca": "10 Pt (8 at 3.29 and 2 at 3.70 Å), 4 Sn at 3.30 Å and 2 Ca at 3.92 Å", "Pt1": "2 Sn at 2.67 Å, 8 Pt at 2.81 Å and 2 Ca at 3.70 Å", "Pt2": "3 Sn (1 at 2.57 and 2 at 2.75 Å), 6 Pt (4 at 2.80 to 2.90 and 2 at 3.30 Å) and 2 Ca at 3.29 Å", "Sn": "7 Pt (2 at 2.57, 1 at 2.67 and 4 at 2.75 Å) and 2 Ca at 3.30 Å"}, "shortest_distances_of_other_pairs_Å": {"Sn–Sn": 3.92}, "lowest_mixture_of_other_formulas": [{"formula": "CaPt3", "space_group": "R-3m", "share_of_atoms": 0.5, "formation_energy_eV_per_atom": -0.824, "structure_is_by_analogy": true}, {"formula": "PtSn", "space_group": "P6_3/mmc", "share_of_atoms": 0.5, "formation_energy_eV_per_atom": -0.607, "structure_is_from": "the Materials Project"}], "energy_above_that_mixture_meV_per_atom": 161}, "notes_on_the_results": {"notes": ["DFT reaches this structure both by itself and after a learned potential has taken the relaxation's first steps. No distortion of lower symmetry was looked for, except any that an order of spins or orbitals brings, so the crystal may be unstable against one.", "No lower state came from starting with parallel or opposed spins."]}, "run_times": {"relaxation_and_ground_state": ["The learned potential PET-MAD, first guess at the structure, which DFT may not use (8 atoms): 11 s on 4 vCPUs (AMD EPYC).", "Our DFT code, r²SCAN single point, 9 runs (8 atoms): from 9 s (288 k-points, light settings) to 24 s (640 k-points) on 4 vCPUs (AMD EPYC), summing to 2.1 min.", "Our DFT code, r²SCAN single point, 4 runs (16 atoms, spin-polarised, light settings): from 12 s to 23 s (both of those: 144 k-points) on 16 vCPUs (AMD EPYC), summing to 74 s.", "Our DFT code, r²SCAN relaxation (8 atoms, 288 k-points, 6 steps): 11 s on 16 vCPUs (AMD EPYC).", "Our DFT code, r²SCAN relaxation (8 atoms, 128 k-points, 5 steps): 19 s on 4 vCPUs (AMD EPYC).", "Our DFT code, r²SCAN single point with band energies (8 atoms, 288 k-points, bands at 269 k-points): 14 s on 16 vCPUs (AMD EPYC).", "Our DFT code, r²SCAN single point with density of states (8 atoms, 135 k-points, 1,080-point k-mesh for the density of states): 25 s on 4 vCPUs (AMD EPYC).", "Our DFT code, r²SCAN+SOC single point with density of states (8 atoms, 135 k-points, 1,080-point k-mesh for the density of states): 29 s on 16 vCPUs (AMD EPYC).", "Together these used 46 vCPU-minutes."]}}